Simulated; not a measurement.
{"formula": "Zr6Sb2P", "space_group": "P-62m", "property": "Mössbauer parameters", "of": {"nucleus": "121Sb"}, "method": {"name": "r²SCAN", "program": "dft", "known_error": "In our tests its isomer shifts missed 16 measured ones by 0.5 mm/s on average, and its quadrupole couplings missed 83 measured ones of various elements, three of them Sb's, by 10% in the median."}, "notes": ["The parameters are for atoms at rest. Velocities are for the γ ray of 37.13 keV. The coupling is eQVzz, for the ground level's tabulated quadrupole moment Q of −543 mb (Stone, IAEA, INDC(NDS)-0833, 2021).", "The isomer shift is against InSb, from the density at the nucleus by a straight line that is fitted to the measured shifts of 16 sites. In our tests that line put InSb itself at +0.47 mm/s, and not at zero. How well it ranks similar crystals hasn't been tested.", "Spin–orbit coupling is left out, which can move the gradients at and beside Sb. In our tests it moved some heavy elements' by next to nothing, and Bi's in Bi₂Se₃ by over half."], "structure": {"cell": {"a": 7.575, "c": 3.859}, "sites": [["Zr", "3f", 0.2413, 0, 0], ["Zr", "3g", 0.6124, 0, 0.5], ["Sb", "2c", "1/3", "2/3", 0], ["P", "1b", 0, 0, 0.5]], "relaxed_in": "r²SCAN", "starting_structure": "a guess, made by putting other elements into another crystal's structure, and relaxing or resizing it with learned potentials"}, "values": {"sites": {"Sb": {"isomer_shift_mm_per_s": 2.26, "quadrupole_coupling_mm_per_s": -0.69, "Vzz_1e21_V_per_m2": 1.58, "asymmetry": 0, "Vzz_axis": "along c"}}}, "ground_state": {"method": "r²SCAN", "program": "dft", "energy_above_hull_meV_per_atom": 1, "magnetic_order": "none"}, "notes_on_the_results": {"notes": ["By Löwdin's projections, Sb's valence shell holds 1.46 s and 3.76 p electrons, of which the p orbital along the axis of Vzz holds 1.25 electrons, and the two across it 1.26 each on average. These counts move charge from anions to cations, so they compare only between sites with like neighbours, and to about 0.03 electron. In our tests an imbalance of under 0.2 electron followed the gradient poorly. In a few test crystals an s electron was worth about −19 mm/s of shift, and a p electron +1."]}, "run_times": {"this_property": ["r²SCAN single point with electric field gradients (9 atoms, 2,541 k-points): 18 s on 16 vCPUs (AMD EPYC).", "r²SCAN single point with electric field gradients (9 atoms, 1,377 k-points): 37 s on 4 vCPUs (AMD EPYC).", "r²SCAN single point (9 atoms, 637 k-points): 26 s on 4 vCPUs (AMD EPYC).", "Together these used 9.0 vCPU-minutes."]}}